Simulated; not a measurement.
{"formula": "BaCaN4", "space_group": "C2", "property": "band gap", "method": {"name": "HSE06, without phonons or spin–orbit coupling", "program": "dft", "known_error": "We have no test on such magnets, and in our tests on 44 magnetic insulators of 3d metals HSE06 missed the measured gap by 0.7 eV on average."}, "notes": ["Whether the gap is direct is judged in the zone of the magnetic cell, which is twice as large as the crystal's primitive cell and folds its bands."], "caution": "The crystal's structure or ground state is in some doubt; see the notes after the results.", "values": {"band_gap_eV": 0.21, "gap_type": "indirect", "least_direct_gap_eV": 0.83, "sizes_of_the_largest_moments_within_atomic_spheres_μB": {"N": 0.29}}, "structure": {"cell": {"a": 6.598, "b": 4.261, "c": 6.93, "beta": 105.33}, "sites": [["Ba", "2a", 0, 0, 0], ["Ca", "2b", 0, 0.5881, 0.5], ["N", "4c", 0.199, 0.1686, 0.6714], ["N", "4c", 0.2057, 0.445, 0.2321]], "relaxed_in": "r²SCAN", "starting_structure": "a calculated one from the Open Quantum Materials Database"}, "ground_state": {"method": "r²SCAN", "program": "dft", "energy_above_hull_meV_per_atom": 48, "band_gap_eV": 0.0, "magnetic_order": "antiferromagnetic"}, "notes_on_the_results": {"notes": ["The remaining notes are on the crystal's structure and ground state.", "Only some starts reach its moments, and DFT often gives such a metal moments that the real one lacks, so this one's may not be real."]}, "run_times": {"this_property": ["HSE06 single point with band energies, 2 runs (12 atoms, 80 k-points, spin-polarised): 88 s (bands at 7 k-points) and 1.8 min (bands at 8 k-points) on 16 vCPUs (AMD EPYC)."]}}